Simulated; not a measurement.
{"formula": "Cd2GeAs4", "space_group": "Pnma", "property": "dielectric response", "method": {"name": "r²SCAN perturbation theory, at 0 K", "program": "dft", "known_error": "In our tests against measurements, in r²SCAN, electronic permittivities of main-group and closed-shell compounds were typically 4% too high (65 crystals), and static ones under 20 were 4% off (85, mostly measured at room temperature)."}, "notes": ["In our tests on crystals that have gaps under 1.5 eV and no Pb or Bi, the electronic permittivity was up to 40% off.", "The indices and the reflectance, at normal incidence, hold well below the gap and above the vibrations, and the polarisability is by Clausius and Mossotti's relation. A single permittivity is a mean over directions, and the single index and the reflectance follow from the mean electronic permittivity. The principal indices are listed lowest first, and the birefringence is their spread.", "Tensors have x along a and y in the plane of a and b, and a Born tensor is that of the atom at its site's listed position, with a row for each direction of the field. An element's sites are numbered in the structure's order.", "The listed frequencies are harmonic, at Γ and transverse, with each degenerate set given once. Stability away from Γ wasn't calculated."], "caution": "Some of these results are doubtful; see the notes after them.", "structure": {"cell": {"a": 7.292, "b": 7.466, "c": 12.738}, "sites": [["Cd", "8d", 0.0948, 0.021, 0.1298], ["Ge", "4c", 0.4184, 0.25, 0.9184], ["As", "4c", 0.0942, 0.25, 0.9622], ["As", "4c", 0.1103, 0.25, 0.4219], ["As", "8d", 0.0439, 0.5108, 0.6749]], "relaxed_in": "r²SCAN", "starting_structure": "a measured one from the Crystallography Open Database"}, "values": {"static_permittivity": 18.0, "electronic_permittivity": 13.9, "ionic_permittivity": 4.07, "refractive_index": 3.73, "principal_refractive_indices": [3.532, 3.8, 3.838], "birefringence": 0.306, "reflectance_below_the_gap": 0.333, "electronic_polarisability_Å3_per_formula_unit": 33.6, "static_permittivity_tensor": [[16.2, 0, 0], [0, 19.6, 0], [0, 0, 18.1]], "electronic_permittivity_tensor": [[12.5, 0, 0], [0, 14.7, 0], [0, 0, 14.4]], "born_charges_e": [{"site": "Cd", "mean": 2.38, "tensor": [[2.4, 0.68, -0.04], [0.44, 2.02, -0.34], [-0.18, 0.05, 2.71]]}, {"site": "Ge", "mean": 1.35, "tensor": [[1.6, 0, -1.05], [0, 1.47, 0], [-0.28, 0, 0.96]]}, {"site": "As1", "mean": -2.51, "tensor": [[-2.21, 0, -0.18], [0, -2.97, 0], [-0.49, 0, -2.35]]}, {"site": "As2", "mean": -0.42, "tensor": [[-0.75, 0, -0.09], [0, 0.18, 0], [0.01, 0, -0.69]]}, {"site": "As3", "mean": -1.58, "tensor": [[-1.71, 0.13, 0.08], [-0.38, -1.36, -0.07], [0.12, -0.22, -1.67]]}], "infrared_active_frequencies_cm-1": [45, 45, 52, 60, 69, 75, 89, 95, 97, 114, 118, 121, 136, 140, 164, 169, 181, 191, 192, 201, 204, 208, 241, 248, 249, 250, 255, 256, 279, 281], "permittivity_that_each_adds": [0.1, 0.29, 0.05, 0.55, 0.17, 0.07, 0.0, 0.0, 0.37, 0.55, 0.03, 0.04, 0.29, 0.14, 0.1, 0.32, 0.0, 0.01, 0.01, 0.34, 0.28, 0.02, 0.02, 0.05, 0.0, 0.12, 0.0, 0.02, 0.02, 0.1], "other_optical_frequencies_cm-1": [32, 40, 42, 44, 45, 45, 50, 60, 60, 69, 70, 73, 74, 77, 84, 84, 85, 86, 89, 99, 101, 105, 121, 131, 137, 139, 145, 166, 174, 177, 177, 191, 191, 191, 197, 198, 200, 202, 202, 242, 243, 243, 246, 247, 248, 248, 249, 260, 262, 279, 285], "highest_polar_longitudinal_frequency_cm-1": 284}, "ground_state": {"method": "r²SCAN", "program": "dft", "energy_above_hull_meV_per_atom": 2, "magnetic_order": "none"}, "notes_on_the_results": {"notes": ["The k-mesh may be coarse for the vibrations. It wasn't refined further, since a small error in their forces would change the static permittivity by under 4%.", "The least direct gap is only 0.62 eV in r²SCAN, whose gaps are usually too narrow, so the electronic permittivity and the figures that follow from it may be too large. In our tests r²SCAN's ε∞ was 7% above measurement in GaAs, but 29% in Cu₂O, whose band edge has d states.", "Of the 4.07 that the ions add to the mean permittivity, 0.55 comes from the vibration at 114 cm⁻¹ (kinetic energy 63% As and 30% Cd), 0.55 from that at 60 cm⁻¹ (64% Cd and 30% As) and 0.37 from that at 97 cm⁻¹ (65% Cd, 19% As and 16% Ge). The lowest vibration that adds 0.1 or more is at 45 cm⁻¹ (62% Cd and 34% As), and adds 0.29. The polar vibrations' mean frequency, weighted by what each adds and taken over inverse squares, is 88 cm⁻¹. That leaves out those under 45 cm⁻¹, which together add only 0.10.", "The lowest optical vibration's kinetic energy is 53% As, 34% Cd and 13% Ge, and the highest one's 51% Ge and 49% As.", "The structure's symmetry forbids piezoelectricity.", "The remaining notes are on the crystal's structure and ground state.", "In r²SCAN, a gap as narrow as this crystal's is often half the real one, or less."]}, "run_times": {"this_property": ["r²SCAN DFPT Γ-point phonons, permittivity and Born charges with their ground state (28 atoms, 75 k-points, 196-point k-mesh for the density and further k-points of its own for the field's response): 24 min on 16 vCPUs (AMD EPYC)."]}}